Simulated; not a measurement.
{"title": "The resistivity that dilute Ti adds to NbSi2", "method": "Plane-wave PAW DFT in our DFT code, at 570 eV with a Fermi–Dirac smearing of 0.1 eV. In a small cell of 72 sites, r²SCAN relaxed each defect from one or more shaken starts with no symmetry, and the lowest end was searched for lower electronic and magnetic states in each functional but LAK, which is run without spin, and only where r²SCAN finds no moment. A moment that gains under 0.01 eV is dropped. That form, and up to two within 0.2 eV of it, were then relaxed with their symmetry held in a large cell of 243 sites at the crystal's own lattice, which chose between them. The resistivity is that of a lone defect in the infinite metal, to all orders in the large cell's self-consistent potential (on 3×3×3 k-points), and is averaged over its equivalent sites and orientations. One at.% is one defect for each 100 of the crystal's atoms. PBEsol, RPBE and LAK take the same structure, scaled to their own volume of the crystal. It's the cold, dilute limit, with no phonons, clusters or Kondo effect, and with no spin–orbit coupling unless that is named.", "our tests": "In our r²SCAN tests on about ten symmetric defects in six good metals, a denser mesh or a smearing of 0.04 eV changed the resistivity by at most 2%, and a cell of half the size by at most 4% (or 5% for one very weak scatterer). On 28 impurities' places, about twice as many fresh starts of the same kinds found nothing lower by more than about 0.01 eV, but other kinds of start often did. The functionals' spread is no bound on the error. Where H, B, C, N, O, F, P, S, Cl or Ar stands for a host atom, it was also searched from farther off that site. That found a lower form or pair at about one site in five, as their records say. Other guests had that search only in a few roomy hosts. About 600 of the searched sites also had a wider search in VASP, which led to a still lower form or pair at about 4% of them, so some of the rest probably have one too.", "lab check": "This method passed its lab check on elemental metals. The main method differed from the measured residual resistivities of 67 solutes and vacancies, in 12 elemental metals, by 30% on average, where our limit for passing is 35%. The 6 vacancies were off by a factor of 1.6 on average (5 too high), and the 12 solutes in cobalt by a factor of 1.6 on average (11 too low). The worst was a magnetic solute, too low by a factor of 4.9 in r²SCAN, but within a quarter in three other functionals. The main method differed from 6 less certain values, among them Ru's only two, by a factor of 2.3 on average. We found no measurement for Rh, Ir or a compound.", "host": {"formula": "NbSi2", "structure": "C40", "space group": "P6_222 (180)", "a, b and c in r²SCAN, Å": [4.793, 4.793, 6.585]}, "defects": [{"defect": "Ti on the Nb site", "the added resistivity in the dilute limit, in µΩ·cm per at.%, as a mean over directions": {"r²SCAN": 10.7, "PBEsol": 9.91, "RPBE": 10.4, "LAK": 11.0}, "the methods' range, as % of their mean": 10, "that resistivity along each axis, in r²SCAN": {"a": 13.8, "c": 4.5}, "that resistivity from the small cell, in r²SCAN": {"relaxed": 10.4, "with the host's atoms left on their sites": 11.6}, "the relaxed defect, in r²SCAN": {"nearest atoms' distances from it, Å (and those of their sites in the perfect crystal)": ["4 Si at 2.59 (2.61)", "4 Si at 2.71 (2.73)", "2 Si at 2.83 (2.83)"], "largest move of a host atom, Å": 0.03, "swelling of the crystal at a fixed number of sites, Å³, from the stress": -1.6, "Bader charge, e": 1.28, "host atoms' median Bader charges, e": {"Nb": 0.9, "Si": -0.45}}, "search": {"starts": 1}}, {"defect": "Ti on the Si site", "the added resistivity in the dilute limit, in µΩ·cm per at.%, as a mean over directions": {"r²SCAN": 41.5, "PBEsol": 43.0, "RPBE": 42.0, "LAK": 40.2}, "the methods' range, as % of their mean": 7, "that resistivity along each axis, in r²SCAN": {"a": 48.6, "c": 27.1}, "that resistivity from the small cell, in r²SCAN": {"relaxed": 41.1, "with the host's atoms left on their sites": 40.8}, "the relaxed defect, in r²SCAN": {"nearest atoms' distances from it, Å (and those of their sites in the perfect crystal)": ["2 Si at 2.62 (2.58)", "2 Nb at 2.69 (2.59)", "1 Si at 2.73 (2.72)", "2 Si at 2.75 (2.79)", "1 Nb at 2.81 (2.75)", "2 Nb at 2.81 (2.78)", "2 Si at 3.17 (3.22)", "2 Si at 3.23 (3.28)"], "largest move of a host atom, Å": 0.1, "distance from the site's middle, Å": 0.08, "swelling of the crystal at a fixed number of sites, Å³, from the stress": 5.9, "Bader charge, e": 1.17, "host atoms' median Bader charges, e": {"Nb": 0.9, "Si": -0.45}}, "search": {"starts": 1}}], "where it sits": {"about": "Each place's energy over the lowest one's, in eV, with any host atom that it replaces returned to the crystal. Vibrations are left out, and this doesn't say how much dissolves. The energies depend on the host's chemical potentials, and are given at the two outer bounds, where one of its own point defects costs nothing. A compound that forms a second phase first can stop an eV or more short of either. A functional is left out if those defects lack it, or if in it they would form by themselves. A place that is lowest at both bounds is lowest at any composition, and otherwise these don't settle it.", "at the bound that is rich in Nb": {"on the Nb site": {"r²SCAN": 1.03, "PBEsol": 0.96, "RPBE": 0.94}, "on the Si site": {"r²SCAN": 0.0, "PBEsol": 0.0, "RPBE": 0.0}}, "at the bound that is rich in Si": {"on the Nb site": {"r²SCAN": 0.0, "PBEsol": 0.0, "RPBE": 0.0}, "on the Si site": {"r²SCAN": 5.78, "PBEsol": 5.59, "RPBE": 5.35}}, "halfway between those": {"on the Nb site": {"r²SCAN": 0.0, "PBEsol": 0.0, "RPBE": 0.0}, "on the Si site": {"r²SCAN": 2.37, "PBEsol": 2.32, "RPBE": 2.2}}}, "series": ["The resistivity of Ti in place of an atom in conductors for wiring", "The resistivity of foreign atoms on the Nb site of NbSi2", "The resistivity of foreign atoms on the Si site of NbSi2"], "structures, in r²SCAN": {"crystal": {"primitive vectors, Å": [[4.7934, 0.0, 0.0], [-2.3967, 4.1512, 0.0], [0.0, 0.0, 6.585]], "atoms, Å": ["Nb -1.1984 2.0756 1.0975", "Nb 1.1984 2.0756 5.4875", "Nb 2.3967 0 3.2925", "Si 2.3967 2.8337 3.2925", "Si -1.2557 3.4925 5.4875", "Si 1.2557 3.4925 1.0975", "Si 0 1.3176 3.2925", "Si 3.6524 0.6588 5.4875", "Si 1.141 0.6588 1.0975"], "supercell, in primitive vectors": [[3, 0, 0], [0, 3, 0], [0, 0, 3]]}, "Ti on the Nb site": {"place in the crystal, Å": [-1.198, 2.076, 1.097], "nearest atoms, from there": ["Ti 0 0 0", "Si 1.185 -0.734 2.179", "Si -0.043 1.393 -2.179", "Si -1.185 0.734 2.179", "Si 0.043 -1.393 -2.179", "Si 2.315 -1.406 0.002", "Si -0.06 2.708 -0.002", "Si -2.315 1.406 0.002", "Si 0.06 -2.708 -0.002", "Si 2.452 1.416 0", "Si -2.452 -1.416 0", "Nb 2.39 0.004 -2.194", "Nb 1.198 2.068 2.194", "Nb -1.198 -2.068 2.194", "Nb -2.39 -0.004 -2.194", "Si -1.193 3.392 2.196", "Si 2.341 -2.729 -2.196", "Si -2.341 2.729 -2.196", "Si 1.193 -3.392 2.196", "Si 3.596 0.758 2.194", "Si 2.454 2.735 -2.194", "Si -3.596 -0.758 2.194", "Si -2.454 -2.735 -2.194", "Si -0.061 1.417 4.387", "Si 1.196 -0.761 -4.387", "Si 0.061 -1.417 4.387", "Si -1.196 0.761 -4.387"]}, "Ti on the Si site": {"place in the crystal, Å": [2.397, 2.834, 3.292], "nearest atoms, from there": ["Ti 0 -0.084 0", "Si -1.16 0.659 -2.23", "Si 1.16 0.659 2.23", "Si 0 2.651 0", "Nb -1.23 -0.772 2.293", "Nb 1.23 -0.772 -2.293", "Nb -2.426 1.336 -0.029", "Nb 2.426 1.336 0.029", "Si -2.359 -1.49 0.015", "Si 2.359 -1.49 -0.015", "Nb 0 -2.896 0", "Si -1.125 1.939 2.167", "Si 1.125 1.939 -2.167", "Si 1.219 -2.121 2.185", "Si -1.219 -2.121 -2.185", "Nb -1.198 3.405 -2.206", "Nb 1.198 3.405 2.206", "Nb -3.607 -0.762 -2.203", "Nb 3.607 -0.762 2.203", "Si -3.647 0.654 2.202", "Si 3.647 0.654 -2.202", "Si -1.265 -3.489 2.214", "Si 1.265 -3.489 -2.214", "Si -1.128 0.674 4.421", "Si 1.128 0.674 -4.421", "Nb -1.199 -0.761 -4.419", "Nb 1.199 -0.761 4.419"]}}, "run_times": ["r²SCAN relaxation of the perfect crystal in our DFT code (9 atoms): 15 s on 8 vCPUs (AMD EPYC).", "r²SCAN relaxations from several starts, without symmetry, in our DFT code, 2 runs (72 atoms): 670 to 765 s each on 16 vCPUs (AMD EPYC 9755, Intel Xeon 6975P-C).", "r²SCAN search for lower electronic states in our DFT code, 2 runs (72 atoms): 372 to 631 s each on 16 vCPUs (AMD EPYC 9755, Intel Xeon).", "PBEsol stresses of the perfect crystal, for its volume, in our DFT code (9 atoms): 25 s on 8 vCPUs (AMD EPYC).", "PBEsol search for lower electronic states in our DFT code, 2 runs (72 atoms): 186 to 396 s each on 16 vCPUs (Intel Xeon).", "RPBE stresses of the perfect crystal, for its volume, in our DFT code (9 atoms): 24 s on 8 vCPUs (AMD EPYC).", "RPBE search for lower electronic states in our DFT code, 2 runs (72 atoms): 123 to 277 s each on 16 vCPUs (AMD EPYC, Intel Xeon 6975P-C).", "r²SCAN relaxation in our DFT code (243 atoms): 551 s on 16 vCPUs (Intel Xeon 6975P-C).", "r²SCAN residual resistivity in our DFT code, 5 runs (72 to 243 atoms): 109 to 840 s each on 16 vCPUs (AMD EPYC, Intel Xeon, Intel Xeon 6975P-C).", "PBEsol residual resistivity in our DFT code (243 atoms): 349 s on 16 vCPUs (AMD EPYC).", "RPBE residual resistivity in our DFT code (243 atoms): 1,501 s on 16 vCPUs (Intel Xeon).", "LAK stresses of the perfect crystal, for its volume, in our DFT code (9 atoms): 34 s on 8 vCPUs (AMD EPYC).", "LAK residual resistivity in our DFT code (243 atoms): 536 s on 16 vCPUs (AMD EPYC).", "r²SCAN single point on the perfect supercell in our DFT code, 2 runs (72 to 243 atoms): 20 to 67 s each on 16 vCPUs (AMD EPYC).", "PBEsol single point on the perfect supercell in our DFT code (243 atoms): 39 s on 16 vCPUs (AMD EPYC).", "RPBE single point on the perfect supercell in our DFT code (243 atoms): 44 s on 16 vCPUs (AMD EPYC).", "r²SCAN stresses of the perfect crystal, for its volume, in our DFT code (9 atoms): 30 s on 8 vCPUs (AMD EPYC).", "r²SCAN relaxation in our DFT code, in which at least one calculation stopped for want of memory: 677 s on 16 vCPUs (Intel Xeon 6975P-C).", "r²SCAN relaxation in our DFT code (243 atoms): 28 s on one H100.", "r²SCAN residual resistivity in our DFT code, in which at least one calculation stopped for want of memory: 650 s on 16 vCPUs (Intel Xeon 6975P-C).", "r²SCAN residual resistivity in our DFT code (243 atoms): 33 s on one H100.", "PBEsol residual resistivity in our DFT code, in which at least one calculation stopped for want of memory: 474 s on 16 vCPUs (Intel Xeon 6975P-C).", "PBEsol residual resistivity in our DFT code (243 atoms): 29 s on one H100.", "RPBE residual resistivity in our DFT code, in which at least one calculation stopped for want of memory: 788 s on 16 vCPUs (Intel Xeon Platinum 8488C).", "RPBE residual resistivity in our DFT code (243 atoms): 30 s on one H100.", "LAK residual resistivity in our DFT code, in which at least one calculation stopped for want of memory: 581 s on 16 vCPUs (Intel Xeon 6975P-C).", "LAK residual resistivity in our DFT code (243 atoms): 37 s on one H100."]}